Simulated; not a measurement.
{"series": "Knocking atoms off bare Cu(111), then modified (added Br: 1 in the cell, or 1.5 per nm²), along the normal", "what_changes": "the kicked atoms", "about": "These values are gathered from the members' own records, and the series may have further members that aren't given here. A pair of members is compared in the methods that have both. The methods disagree on it if two put it in opposite orders, each by more than any stated margin, and it's otherwise too close to tell if one is within that margin. Signs are counted likewise. A percentage is null where the mean size is within the margin. Agreement between methods doesn't show that they're right.", "quantities": [{"quantity": "the least kick that takes it off, in eV", "methods_and_checks": ["Molecular dynamics in r²SCAN in VASP, on few k-points, with each threshold found to within 3%. Where surfaces are compared, each has one site, chosen for its few bonds to the host, and beside a foreign atom if any is. It needn't be the easiest site. A group's atoms all get the same velocity, and the threshold for a recoil of just one of them could be quite different. A sample was searched again in other functionals. Three thresholds in r²SCAN were checked against electron-beam damage. A threshold's largest part is the energy to free an atom, which was checked by 24 elements' cohesive energies, without zero-point or spin–orbit terms. In r²SCAN those are a mean of 0.36 eV (6%) off, and the differences between elements 0.51 eV (25%), of which 94% have the right sign. The three thresholds meet the marks that were set beforehand, but those differences miss theirs, of 20%, so a comparison between elemental solids is rough."], "members": [{"member": "Br from atom 60, with 3 bonds to Cu", "r²SCAN": 3.37}, {"member": "CuBr from atom 54, with 11 bonds to Cu", "r²SCAN": 5.06}]}, {"quantity": "the frozen removal energy, in eV", "methods_and_checks": ["In VASP, on few k-points. The energy to take the kicked atoms far away with every atom frozen, theirs and the slab's, as single points on the r²SCAN structure. The slab and the free atoms are each neutral, and each the lowest that a few starting spins led to. The other methods start from r²SCAN's electronic states, and only rVV10 has long-range dispersion. Nothing relaxes, so it's more than a desorption energy. It can't be measured."], "members": [{"member": "Br from atom 60, with 3 bonds to Cu", "r²SCAN": 3.22, "r²SCAN+rVV10": 3.4, "PBEsol": 3.38, "RPBE": 2.57}, {"member": "CuBr from atom 54, with 11 bonds to Cu", "r²SCAN": 4.89, "r²SCAN+rVV10": 5.32, "PBEsol": 5.12, "RPBE": 3.29}], "agreement": {"margin": 0.1, "all methods": {"on_each_member's_sign": {"agree": 2, "disagree": 0}, "on_each_pair's_order": {"agree": 1, "disagree": 0}}, "r²SCAN+rVV10 against r²SCAN": {"on_each_member's_sign": {"agree": 2, "disagree": 0}, "on_each_pair's_order": {"agree": 1, "disagree": 0}, "mean_difference": 0.305, "mean_absolute_difference_as_percent_of_the_mean_size": 7.5, "mean_absolute_difference_in_changes_between_members_as_percent_of_their_mean_size": 15.0}, "PBEsol against r²SCAN": {"on_each_member's_sign": {"agree": 2, "disagree": 0}, "on_each_pair's_order": {"agree": 1, "disagree": 0}, "mean_difference": 0.195, "mean_absolute_difference_as_percent_of_the_mean_size": 4.8, "mean_absolute_difference_in_changes_between_members_as_percent_of_their_mean_size": 4.2}, "RPBE against r²SCAN": {"on_each_member's_sign": {"agree": 2, "disagree": 0}, "on_each_pair's_order": {"agree": 1, "disagree": 0}, "mean_difference": -1.12, "mean_absolute_difference_as_percent_of_the_mean_size": 27.7, "mean_absolute_difference_in_changes_between_members_as_percent_of_their_mean_size": 56.9}}}]}